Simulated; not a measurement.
{"material": "KTa₀.₂₅Nb₀.₇₅O₃/LaGaO₃ on K₀.₅Ag₀.₅NbO₃(001)", "family": "junctions of perovskite oxides", "design": {"substrate": "K0.5Ag0.5NbO3", "face": "001", "first": "KTa0.25Nb0.75O3", "second": "LaGaO3"}, "junction": "KTa₀.₂₅Nb₀.₇₅O₃/LaGaO₃ on K₀.₅Ag₀.₅NbO₃(001)", "structure": "perovskite", "substrate": "K₀.₅Ag₀.₅NbO₃", "face": "(001)", "method": {"program": "dft", "version": "0.2.0 for most permittivities and relaxations of superlattices", "settings": "PAW at 520 eV. Each layer is relaxed in r²SCAN as a strained bulk crystal. Its band edges are those of a dielectric-dependent hybrid, which is PBE0 with its share of exact exchange set once to the inverse of the layer's electronic permittivity in r²SCAN. r²SCAN adds the shifts from a finer k-mesh and from spin–orbit coupling. The potentials at the atoms of an r²SCAN superlattice line up the two layers, whose middles are held while the interfaces relax, and the barriers are the mean of its two interfaces'."}, "check_against_measurements": {"summary": "The barrier for holes was compared with five measured junctions (Schafranek et al., 2011; Treske et al., 2015; Baniecki et al., 2017; Kim et al., 2019; Hoffmann et al., 2026), which are too few for a verdict. Two of the five are photoemission values that their authors think 0.3 and 0.4 eV too small, and two more junctions were left out since laboratories disagree. Its mean error was 0.58 eV in a value, more than the measured values' mean size of 0.34 eV, and 0.43 eV in a change between two junctions, which beats predicting no change (0.73 eV) only through one of the five. Two barriers calculated as 1.1 eV were measured as 0.16 and 0.30 eV, and one calculated as −0.54 eV as 0.15 eV. HSE06, which hadn't been chosen beforehand, did better on the same five, with 0.37 eV in a value and 0.16 eV in a change. The barrier for electrons did worse than predicting no change, with a mean error of 1.2 eV on six junctions, whose values were derived from valence offsets and gaps, or from tunnelling fits that their authors call underestimates (Kim et al., 2017 and 2019; Cho et al., 2021). Alloys and the gaps are unchecked.", "properties": {"barrier for holes": {"bar": "missed, with too few cases, an error in a change of 0.43 eV, against a bar of 0.35 and 0.73 for predicting no change, and an error in a value of 0.58 eV, against a bar of 0.17", "least_change_taken_as_resolved": "0.75 eV"}}, "failed": {"barrier for electrons": "an error in a change of 0.83 eV, against a bar of 0.13 and 0.27 for predicting no change"}}, "warnings": "An alloy is one small ordered cell, the interfaces are undoped, and the atoms don't vibrate. Whether a layer could be grown, or would relax its strain, separate or take another structure, is untested. Each bulk layer keeps a centre of inversion, so a ferroelectric is calculated unpolarised. The superlattice's free planes can polarise. In five junctions with a titanate, barring their moves in the plane changed the r²SCAN line-up by up to 0.05 eV. Relaxed in the DFT code's r²SCAN, eleven alloys' lattice constants lay from 0.1% below to 0.8% above the interpolated ones, so an alloy's strains can be out by that much. Two B cations in equal amounts are in rock-salt order, whose gap may be far from a random alloy's. The layers share an AO plane at one interface and a BO₂ plane at the other, and the barriers are the mean of the two. Those planes leave no charge even where the cations' valences differ, so any electron gas is left out.", "definitions": "The barrier for electrons is the second layer's conduction edge less the first's, and that for holes is the first's valence edge less the second's. Of the four methods, the last is the result, and the only one that the check against measurements speaks of. The substrate only sets the lattice in the plane. Strain is positive under tension, against a lattice that in an alloy is interpolated linearly between calculated ones.", "barriers_from_the_first_layer_into_the_second_eV": {"r²SCAN": {"electrons": 2.283, "holes": -0.15}, "HSE06": {"electrons": 2.365, "holes": -0.097}, "dielectric-dependent hybrid": {"electrons": 2.383, "holes": 0.092}, "that hybrid with spin–orbit coupling": {"electrons": 2.407, "holes": 0.094}}, "calculated_alignment": "between straddling and staggered, as one barrier is under 0.1 eV", "layers": [{"material": "KTa₀.₂₅Nb₀.₇₅O₃", "is_an_ordered_model_of_an_alloy": true, "strains_along_the_cell_vectors_in_the_plane_percent": [-0.81, -0.81], "principal_strains_in_the_plane_percent": [-0.81, -0.81], "strain_along_the_growth_percent": 0.33, "mean_bonds_A": {"Ta–O": 1.987, "Nb–O": 1.989}, "mean_B_O_B_angles_degrees": {"in the plane": 180.0, "across the plane": 180.0}, "electronic_permittivity_r2scan": 5.48, "share_of_exact_exchange": 0.182, "orbitals_of_the_edges_r2scan": {"valence": {"O 2p": 1.0}, "conduction": {"Ta 5d": 0.014, "Nb 4d": 0.986}}, "gap_eV": {"r²SCAN": 2.021, "HSE06": 2.91, "dielectric-dependent hybrid": 3.08, "that hybrid with spin–orbit coupling": 3.055}, "structure_before_relaxing_A": {"symbols": ["O", "O", "O", "O", "O", "O", "O", "O", "O", "O", "O", "O", "Ta", "Nb", "Nb", "Nb", "K", "K", "K", "K"], "cell": [[5.603, 0.0, 0.0], [0.0, 5.603, 0.0], [0.0, 0.0, 8.028289]], "positions": [[1.260675, 1.540825, -0.200705], [4.062175, 1.260675, 0.200705], [1.540825, 4.342325, -0.200705], [4.342325, 4.062175, 0.200705], [0.280154, 0.0, 2.007072], [2.521346, 2.8015, 2.007072], [1.260675, 1.540825, 4.214849], [4.062175, 1.260675, 3.81344], [1.540825, 4.342325, 4.214849], [4.342325, 4.062175, 3.81344], [-0.280154, 0.0, 6.021217], [3.081654, 2.8015, 6.021217], [0.0, 0.0, 0.0], [2.8015, 2.8015, 0.0], [0.0, 0.0, 4.014144], [2.8015, 2.8015, 4.014144], [2.8015, 0.0, 2.007072], [0.0, 2.8015, 2.007072], [2.8015, 0.0, 6.021217], [0.0, 2.8015, 6.021217]]}, "structure_after_relaxing_A": {"symbols": ["O", "O", "O", "O", "O", "O", "O", "O", "O", "O", "O", "O", "Ta", "Nb", "Nb", "Nb", "K", "K", "K", "K"], "cell": [[5.603, 0.0, 0.0], [0.0, 5.603, 0.0], [4e-06, 6e-06, 8.015037]], "positions": [[1.400196, 1.400256, 8.015005], [4.202754, 1.400198, 3.7e-05], [1.40025, 4.202808, 8.015], [4.202808, 4.20275, 3.2e-05], [4.1e-05, -4e-06, 2.00115], [2.801472, 2.801488, 2.004548], [1.400353, 1.400425, 4.007551], [4.202578, 1.40034, 4.007481], [1.400425, 4.202665, 4.007556], [4.202651, 4.202581, 4.007486], [5.602963, 1e-05, 6.013887], [2.801532, 2.801518, 6.010489], [-0.0, -0.0, 0.0], [2.8015, 2.8015, 0.0], [2e-06, 3e-06, 4.007519], [2.801502, 2.801503, 4.007519], [2.801496, -8e-06, 2.006875], [1.6e-05, 2.801503, 2.006886], [2.801508, 1.4e-05, 6.008162], [-1.3e-05, 2.801503, 6.008151]]}}, {"material": "LaGaO₃", "is_an_ordered_model_of_an_alloy": false, "strains_along_the_cell_vectors_in_the_plane_percent": [1.71, 1.71], "principal_strains_in_the_plane_percent": [1.71, 1.71], "strain_along_the_growth_percent": -1.52, "mean_bonds_A": {"Ga–O": 1.995}, "mean_B_O_B_angles_degrees": {"in the plane": 159.9, "across the plane": 155.6}, "electronic_permittivity_r2scan": 4.65, "share_of_exact_exchange": 0.215, "orbitals_of_the_edges_r2scan": {"valence": {"O 2p": 0.935, "La 5p": 0.015, "La 5d": 0.036, "La 4f": 0.009}, "conduction": {"O 2s": 0.249, "O 2p": 0.097, "Ga 4s": 0.511, "La 5s": 0.013, "La 6s": 0.076, "La 5d": 0.048, "La 4f": 0.007}}, "gap_eV": {"r²SCAN": 4.154, "HSE06": 5.178, "dielectric-dependent hybrid": 5.555, "that hybrid with spin–orbit coupling": 5.556}, "structure_before_relaxing_A": {"symbols": ["O", "O", "O", "O", "O", "O", "O", "O", "O", "O", "O", "O", "Ga", "Ga", "Ga", "Ga", "La", "La", "La", "La"], "cell": [[5.603, 0.0, 0.0], [0.0, 5.603, 0.0], [0.0, 0.0, 7.71132]], "positions": [[1.260675, 1.540825, -0.192805], [4.062175, 1.260675, 0.192805], [1.540825, 4.342325, -0.192805], [4.342325, 4.062175, 0.192805], [0.280118, 0.0, 1.92783], [2.521382, 2.8015, 1.92783], [1.260675, 1.540825, 4.048466], [4.062175, 1.260675, 3.662855], [1.540825, 4.342325, 4.048466], [4.342325, 4.062175, 3.662855], [-0.280118, 0.0, 5.78349], [3.081618, 2.8015, 5.78349], [0.0, 0.0, 0.0], [2.8015, 2.8015, 0.0], [0.0, 0.0, 3.85566], [2.8015, 2.8015, 3.85566], [2.8015, 0.0, 1.92783], [0.0, 2.8015, 1.92783], [2.8015, 0.0, 5.78349], [0.0, 2.8015, 5.78349]]}, "structure_after_relaxing_A": {"symbols": ["O", "O", "O", "O", "O", "O", "O", "O", "O", "O", "O", "O", "Ga", "Ga", "Ga", "Ga", "La", "La", "La", "La"], "cell": [[5.603, 0.0, 0.0], [0.0, 5.603, 0.0], [0.0, 0.0, 7.671714]], "positions": [[1.267691, 1.538561, 7.376797], [4.069191, 1.262939, 0.294917], [1.533809, 4.340061, 7.376797], [4.335309, 4.064439, 0.294917], [0.408521, 0.067402, 1.917928], [2.392979, 2.868902, 1.917928], [1.267691, 1.538561, 4.130773], [4.069191, 1.262939, 3.54094], [1.533809, 4.340061, 4.130773], [4.335309, 4.064439, 3.54094], [5.194479, -0.067402, 5.753785], [3.210021, 2.734098, 5.753785], [0.0, -0.0, 0.0], [2.8015, 2.8015, 0.0], [0.0, -0.0, 3.835857], [2.8015, 2.8015, 3.835857], [2.831321, -0.137283, 1.917928], [-0.029821, 2.664217, 1.917928], [2.771679, 0.137283, 5.753785], [0.029821, 2.938783, 5.753785]]}}], "superlattice": {"thicknesses_A": {"KTa₀.₂₅Nb₀.₇₅O₃": 22.0, "LaGaO₃": 24.9}, "atoms_held": [1, 3, 6, 8, 11, 14, 17, 20, 23, 26, 29, 31, 34, 36, 39, 42, 45, 48, 51, 53, 56, 59, 63, 66, 70, 73, 76, 79, 82, 85, 89, 92, 95, 98, 102, 105, 108, 111, 115, 118], "structure_before_relaxing_A": {"symbols": ["O", "O", "O", "O", "O", "O", "O", "O", "O", "O", "O", "O", "O", "O", "O", "O", "O", "O", "O", "O", "O", "O", "O", "O", "O", "O", "O", "O", "O", "O", "O", "O", "O", "Ta", "Ta", "Ta", "Nb", "Nb", "Nb", "Nb", "Nb", "Nb", "Nb", "Nb", "K", "K", "K", "K", "K", "K", "K", "K", "K", "K", "K", "O", "O", "O", "O", "O", "O", "O", "O", "O", "O", "O", "O", "O", "O", "O", "O", "O", "O", "O", "O", "O", "O", "O", "O", "O", "O", "O", "O", "O", "O", "O", "O", "O", "O", "O", "O", "O", "O", "O", "Ga", "Ga", "Ga", "Ga", "Ga", "Ga", "Ga", "Ga", "Ga", "Ga", "Ga", "Ga", "Ga", "La", "La", "La", "La", "La", "La", "La", "La", "La", "La", "La", "La", "La"], "cell": [[5.603, 0.0, 0.0], [0.0, 5.603, 0.0], [1.1e-05, 1.6e-05, 46.974422]], "positions": [[1.400203, 1.400267, 46.97439], [1.400196, 1.400256, 8.015005], [1.4002, 1.400262, 16.030042], [4.202758, 1.400204, 8.015074], [4.202762, 1.40021, 16.030111], [1.400257, 4.202819, 46.974385], [1.40025, 4.202808, 8.015], [1.400254, 4.202814, 16.030037], [4.202812, 4.202756, 8.015069], [4.202816, 4.202762, 16.030106], [4.1e-05, 5.602996, 2.00115], [4.5e-05, 5.603002, 10.016187], [4.9e-05, 8e-06, 18.031224], [2.801472, 2.801488, 2.004548], [2.801476, 2.801494, 10.019585], [2.80148, 2.8015, 18.034622], [1.400353, 1.400425, 4.007551], [1.400357, 1.400431, 12.022588], [1.400361, 1.400437, 20.037625], [4.202578, 1.40034, 4.007481], [4.202582, 1.400346, 12.022518], [4.202586, 1.400352, 20.037555], [1.400425, 4.202665, 4.007556], [1.400429, 4.202671, 12.022593], [1.400433, 4.202677, 20.03763], [4.202651, 4.202581, 4.007486], [4.202655, 4.202587, 12.022523], [4.202659, 4.202593, 20.03756], [5.602963, 1e-05, 6.013887], [5.602967, 1.6e-05, 14.028924], [2.801532, 2.801518, 6.010489], [2.801536, 2.801524, 14.025526], [2.80154, 2.80153, 22.040563], [0.0, 0.0, -0.0], [4e-06, 6e-06, 8.015037], [8e-06, 1.2e-05, 16.030074], [2.801504, 2.801506, 8.015037], [2.801508, 2.801512, 16.030074], [2e-06, 3e-06, 4.007519], [6e-06, 9e-06, 12.022556], [1e-05, 1.5e-05, 20.037593], [2.801502, 2.801503, 4.007519], [2.801506, 2.801509, 12.022556], [2.80151, 2.801515, 20.037593], [2.801496, 5.602992, 2.006875], [2.8015, 5.602998, 10.021912], [2.801504, 5.603004, 18.036949], [1.6e-05, 2.801503, 2.006886], [2e-05, 2.801509, 10.021923], [2.4e-05, 2.801515, 18.03696], [2.801508, 1.4e-05, 6.008162], [2.801512, 2e-05, 14.023199], [5.602987, 2.801503, 6.008151], [5.602991, 2.801509, 14.023188], [5.602995, 2.801515, 22.038225], [1.267702, 1.538578, 23.664364], [1.267702, 1.538578, 31.336078], [1.267702, 1.538578, 39.007792], [4.069202, 1.262956, 24.254198], [4.069202, 1.262956, 31.925912], [4.069202, 1.262956, 39.597626], [4.069191, 1.262939, 0.294917], [1.53382, 4.340078, 23.664364], [1.53382, 4.340078, 31.336078], [1.53382, 4.340078, 39.007792], [4.33532, 4.064456, 24.254198], [4.33532, 4.064456, 31.925912], [4.33532, 4.064456, 39.597626], [4.335309, 4.064439, 0.294917], [0.408532, 0.067418, 25.877209], [0.408532, 0.067418, 33.548923], [0.408532, 0.067418, 41.220637], [2.39299, 2.868918, 25.877209], [2.39299, 2.868919, 33.548923], [2.39299, 2.868918, 41.220637], [1.267702, 1.538578, 28.090054], [1.267702, 1.538578, 35.761768], [1.267702, 1.538578, 43.433482], [4.069202, 1.262956, 27.500221], [4.069202, 1.262956, 35.171935], [4.069202, 1.262956, 42.843649], [1.53382, 4.340078, 28.090054], [1.53382, 4.340078, 35.761768], [1.53382, 4.340078, 43.433482], [4.33532, 4.064456, 27.500221], [4.33532, 4.064456, 35.171935], [4.33532, 4.064456, 42.843649], [5.19449, 5.535614, 22.041352], [5.19449, 5.535614, 29.713066], [5.19449, 5.535614, 37.38478], [5.19449, 5.535614, 45.056494], [3.210032, 2.734114, 29.713066], [3.210032, 2.734114, 37.38478], [3.210032, 2.734114, 45.056494], [1.1e-05, 1.6e-05, 23.959281], [1.1e-05, 1.6e-05, 31.630995], [1.1e-05, 1.6e-05, 39.302709], [2.801511, 2.801516, 23.959281], [2.801511, 2.801516, 31.630995], [2.801511, 2.801516, 39.302709], [2.8015, 2.8015, 0.0], [1.1e-05, 1.6e-05, 27.795138], [1.1e-05, 1.6e-05, 35.466852], [1.1e-05, 1.6e-05, 43.138566], [2.801511, 2.801516, 27.795138], [2.801511, 2.801516, 35.466852], [2.801511, 2.801516, 43.138566], [2.831332, 5.465734, 25.877209], [2.831332, 5.465734, 33.548923], [2.831332, 5.465734, 41.220637], [5.57319, 2.664234, 25.877209], [5.57319, 2.664234, 33.548923], [5.57319, 2.664234, 41.220637], [2.77169, 0.137299, 22.041352], [2.77169, 0.137299, 29.713066], [2.77169, 0.137299, 37.38478], [2.77169, 0.137299, 45.056494], [0.029832, 2.9388, 29.713066], [0.029832, 2.938799, 37.38478], [0.029832, 2.9388, 45.056494]]}, "structure_after_relaxing_A": {"symbols": ["O", "O", "O", "O", "O", "O", "O", "O", "O", "O", "O", "O", "O", "O", "O", "O", "O", "O", "O", "O", "O", "O", "O", "O", "O", "O", "O", "O", "O", "O", "O", "O", "O", "Ta", "Ta", "Ta", "Nb", "Nb", "Nb", "Nb", "Nb", "Nb", "Nb", "Nb", "K", "K", "K", "K", "K", "K", "K", "K", "K", "K", "K", "O", "O", "O", "O", "O", "O", "O", "O", "O", "O", "O", "O", "O", "O", "O", "O", "O", "O", "O", "O", "O", "O", "O", "O", "O", "O", "O", "O", "O", "O", "O", "O", "O", "O", "O", "O", "O", "O", "O", "Ga", "Ga", "Ga", "Ga", "Ga", "Ga", "Ga", "Ga", "Ga", "Ga", "Ga", "Ga", "Ga", "La", "La", "La", "La", "La", "La", "La", "La", "La", "La", "La", "La", "La"], "cell": [[5.603, 0.0, 0.0], [0.0, 5.603, 0.0], [1.1e-05, 1.6e-05, 46.974422]], "positions": [[1.404826, 1.395012, 46.721946], [1.400196, 1.400256, 8.015005], [1.398885, 1.398028, 16.013982], [4.202758, 1.400204, 8.015074], [4.203907, 1.397259, 16.045529], [1.380706, 4.220155, 46.711707], [1.40025, 4.202808, 8.015], [1.400989, 4.200683, 16.01537], [4.202812, 4.202756, 8.015069], [4.204611, 4.198772, 16.048438], [0.093372, 5.607749, 2.001342], [4.5e-05, 5.603002, 10.016187], [0.052103, -0.004839, 18.031402], [2.725603, 2.815968, 2.025028], [2.801476, 2.801494, 10.019585], [2.744434, 2.788467, 18.032054], [1.390776, 1.403624, 4.037372], [1.400357, 1.400431, 12.022588], [1.477579, 1.312059, 20.176368], [4.207912, 1.40184, 3.98151], [4.202582, 1.400346, 12.022518], [4.223483, 1.39872, 19.970251], [1.392235, 4.217996, 4.041374], [1.400429, 4.202671, 12.022593], [1.416806, 4.198669, 20.151441], [4.20728, 4.219736, 3.984386], [4.202655, 4.202587, 12.022523], [4.170279, 4.228149, 19.973537], [5.589253, 0.005303, 6.020673], [5.602967, 1.6e-05, 14.028924], [2.812097, 2.805025, 6.024051], [2.801536, 2.801524, 14.025526], [2.963304, 2.793833, 21.969937], [-0.038369, 0.025886, 0.102191], [4e-06, 6e-06, 8.015037], [0.004841, -0.003421, 16.022808], [2.801504, 2.801506, 8.015037], [2.79841, 2.797319, 16.026561], [0.011763, 0.007976, 4.072406], [6e-06, 9e-06, 12.022556], [0.001182, -0.002863, 20.042195], [2.801866, 2.810195, 3.941996], [2.801506, 2.801509, 12.022556], [2.828572, 2.798776, 20.048531], [2.805367, 5.619124, 2.011182], [2.8015, 5.602998, 10.021912], [2.806243, 5.598074, 18.014833], [-0.006705, 2.819098, 2.012852], [2e-05, 2.801509, 10.021923], [0.002517, 2.799018, 18.023944], [2.804514, 0.004235, 6.013633], [2.801512, 2e-05, 14.023199], [5.601231, 2.805713, 6.013812], [5.602991, 2.801509, 14.023188], [5.626057, 2.782676, 22.114918], [1.508967, 1.300054, 23.792815], [1.267702, 1.538578, 31.336078], [1.268824, 1.53627, 39.01256], [4.182156, 1.338286, 24.173386], [4.069202, 1.262956, 31.925912], [4.069963, 1.260859, 39.596438], [4.241201, 1.439913, 0.033577], [1.503121, 4.26086, 23.791282], [1.53382, 4.340078, 31.336078], [1.533377, 4.336418, 39.009385], [4.196229, 4.209486, 24.185868], [4.33532, 4.064456, 31.925912], [4.334646, 4.061922, 39.595851], [4.185302, 4.250545, 0.017237], [0.359253, 0.051869, 25.897711], [0.408532, 0.067418, 33.548923], [0.397682, 0.062233, 41.203938], [2.427881, 2.832061, 25.896094], [2.39299, 2.868919, 33.548923], [2.407392, 2.872071, 41.216379], [1.249859, 1.562678, 28.076242], [1.267702, 1.538578, 35.761768], [1.217037, 1.575979, 43.388132], [4.054472, 1.247279, 27.519761], [4.069202, 1.262956, 35.171935], [4.028561, 1.213156, 42.873583], [1.570822, 4.372015, 28.075597], [1.53382, 4.340078, 35.761768], [1.57835, 4.384454, 43.397593], [4.379104, 4.026684, 27.501772], [4.33532, 4.064456, 35.171935], [4.382147, 4.018536, 42.884693], [5.377772, 5.583528, 21.9748], [5.198414, 5.529709, 29.714938], [5.19449, 5.535614, 37.38478], [5.302794, 5.587411, 45.020687], [3.208348, 2.73617, 29.717523], [3.210032, 2.734114, 37.38478], [3.12281, 2.745949, 45.037096], [0.039343, -0.033878, 23.975696], [1.1e-05, 1.6e-05, 31.630995], [-0.002475, -0.004273, 39.291665], [2.792938, 2.775075, 23.978497], [2.801511, 2.801516, 31.630995], [2.804018, 2.797723, 39.296367], [2.810538, 2.83221, 0.056356], [-0.010009, 0.009729, 27.79882], [1.1e-05, 1.6e-05, 35.466852], [0.019576, -0.016064, 43.104717], [2.816468, 2.811048, 27.798886], [2.801511, 2.801516, 35.466852], [2.779624, 2.789474, 43.134944], [2.798151, 5.517606, 25.88579], [2.831332, 5.465734, 33.548923], [2.830279, 5.449407, 41.211844], [5.585931, 2.70215, 25.826782], [5.57319, 2.664234, 33.548923], [5.575589, 2.648735, 41.212539], [2.828037, -0.014855, 22.262562], [2.770258, 0.149677, 29.713472], [2.77169, 0.137299, 37.38478], [2.805398, 0.089085, 45.048631], [0.032814, 2.947458, 29.696603], [0.029832, 2.938799, 37.38478], [-0.025418, 2.868911, 45.050422]]}}, "run_times": ["r²SCAN relaxation of a strained layer in the DFT code, 4 runs (20 atoms): 28 to 124 s each on 16 vCPUs (AMD EPYC, Intel Xeon).", "r²SCAN bands and permittivity of a strained layer in the DFT code, 2 runs (20 atoms): 105 to 177 s each on 16 vCPUs (Intel Xeon).", "r²SCAN, HSE06, dielectric-dependent hybrid and spin–orbit levels of a strained layer in the DFT code, 2 runs (20 atoms): 165 to 299 s each on 16 vCPUs (AMD EPYC, Intel Xeon).", "r²SCAN relaxation of the superlattice (120 atoms): 244 s on 16 vCPUs (Intel Xeon)."]}